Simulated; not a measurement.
{"formula": "Sn3W(PO4)6", "space_group": "R3", "property": "electronic permittivity and Born charges", "method": {"name": "HSE06 perturbation theory, with the ions held, on the structure from r²SCAN", "program": "dft", "known_error": "In our tests of HSE06 on 19 crystals without moments, the electronic permittivity was typically 2% from the measured one, and at worst 35% too low."}, "notes": ["The indices and the reflectance, at normal incidence, hold well below the gap and above the vibrations, and the polarisability is by Clausius and Mossotti's relation. A single permittivity is a mean over directions, and the single index and the reflectance follow from the mean electronic permittivity. The principal indices are listed lowest first, and the birefringence is their spread.", "Tensors have x along a and y in the plane of a and b, and a Born tensor is that of the atom at its site's listed position, with a row for each direction of the field. An element's sites are numbered in the structure's order.", "The structure's stability wasn't tested in HSE06.", "The values leave out spin–orbit coupling.", "The remaining notes are on the crystal's structure and ground state.", "In a wide-gap oxide of Ti, V, Nb, Ta, Mo or W, the gap in r²SCAN is typically 0 to 15% below the measured edge of absorption, by our tests.", "With spin–orbit coupling a gap in r²SCAN is usually too narrow, so it needn't be nearer the real one than the gap without."], "structure": {"cell": {"a": 8.501, "c": 22.473}, "sites": [["Sn", "3a", 0, 0, 0], ["Sn", "3a", 0, 0, 0.2136], ["Sn", "3a", 0, 0, 0.5054], ["W", "3a", 0, 0, 0.7152], ["P", "9b", 0.0466, 0.3797, 0.2737], ["P", "9b", 0.0533, 0.6702, 0.7756], ["O", "9b", 0.0072, 0.8092, 0.0507], ["O", "9b", 0.026, 0.2052, 0.9491], ["O", "9b", 0.0723, 0.2211, 0.5568], ["O", "9b", 0.0873, 0.2262, 0.2645], ["O", "9b", 0.1528, 0.4825, 0.3319], ["O", "9b", 0.1555, 0.6709, 0.4309], ["O", "9b", 0.1772, 0.7284, 0.1207], ["O", "9b", 0.1879, 0.7442, 0.8269]], "relaxed_in": "r²SCAN", "starting_structure": "a calculated one from the Alexandria database"}, "values": {"electronic_permittivity": 2.82, "refractive_index": 1.68, "principal_refractive_indices": [1.671, 1.684, 1.684], "birefringence": 0.013, "reflectance_below_the_gap": 0.064, "electronic_polarisability_Å3_per_formula_unit": 42.3, "electronic_permittivity_tensor": [[2.84, 0, 0], [0, 2.84, 0], [0, 0, 2.79]], "born_charges_e": [{"site": "Sn1", "mean": 4.56, "tensor": [[4.76, -0.21, 0], [0.21, 4.76, 0], [0, 0, 4.14]]}, {"site": "Sn2", "mean": 4.77, "tensor": [[4.76, -0.15, 0], [0.15, 4.76, 0], [0, 0, 4.8]]}, {"site": "Sn3", "mean": 4.53, "tensor": [[4.38, -0.5, 0], [0.5, 4.38, 0], [0, 0, 4.81]]}, {"site": "W", "mean": 7.38, "tensor": [[7.36, -0.48, 0], [0.48, 7.36, 0], [0, 0, 7.42]]}, {"site": "P1", "mean": 4.11, "tensor": [[3.81, 0.92, 0.24], [-0.05, 4.37, 0.91], [-0.52, 0.54, 4.15]]}, {"site": "P2", "mean": 4.15, "tensor": [[4.33, -0.1, 0.18], [-0.93, 4.3, -0.54], [0.8, -1.26, 3.81]]}, {"site": "O1", "mean": -1.76, "tensor": [[-1.19, 0.18, -0.39], [0.39, -2.09, 1.03], [-0.41, 0.46, -1.99]]}, {"site": "O2", "mean": -1.8, "tensor": [[-2.12, 1.0, -0.32], [0.92, -1.98, 0.48], [-0.41, 0.63, -1.31]]}, {"site": "O3", "mean": -1.72, "tensor": [[-1.42, 0.34, 0.35], [0.45, -1.55, -0.46], [0.58, -0.63, -2.19]]}, {"site": "O4", "mean": -1.83, "tensor": [[-1.44, 0.48, 0.19], [0.9, -2.66, -0.66], [0.53, -0.89, -1.4]]}, {"site": "O5", "mean": -2.21, "tensor": [[-1.42, -0.99, -1.01], [-0.91, -2.52, -1.76], [-0.82, -1.58, -2.68]]}, {"site": "O6", "mean": -2.35, "tensor": [[-4.22, -0.33, 1.66], [-0.51, -0.98, 0.22], [1.9, 0.11, -1.85]]}, {"site": "O7", "mean": -1.85, "tensor": [[-2.99, 0.04, -0.69], [-0.01, -1.16, -0.04], [-1.1, -0.1, -1.41]]}, {"site": "O8", "mean": -1.81, "tensor": [[-2.08, -0.26, -1.02], [0.12, -1.19, 0.1], [-1.0, -0.13, -2.18]]}]}, "ground_state": {"method": "r²SCAN", "program": "dft", "energy_above_hull_meV_per_atom": 5, "magnetic_order": "none"}, "run_times": {"this_property": ["HSE06 single point (34 atoms, 9 k-points): 34 s on 16 vCPUs (Intel Xeon).", "HSE06 DFPT permittivity and Born charges with their ground state (34 atoms, 9 k-points, further k-points of its own for the field's response): 3.2 min on 16 vCPUs (Intel Xeon).", "Together these used 60 vCPU-minutes."]}}